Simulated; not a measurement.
{"formula": "Rb2PbThSe4", "space_group": "P2/m", "property": "band gap", "method": {"name": "HSE06, without phonons or spin–orbit coupling, but for the values that name the coupling", "program": "dft", "known_error": "In our tests on 150 semiconductors to which it gave 1 to 4 eV, HSE06 missed the measured gap by 0.3 eV on average, and was up to about 1 eV too narrow in ionic ones."}, "notes": ["The change that spin–orbit coupling makes to the gap is from HSE06 made self-consistent with it.", "Coordinates of k are in the reciprocal axes of the conventional cell."], "values": {"band_gap_eV": 2.23, "gap_type": "indirect", "valence_top_at": "zone-boundary point k = (0.5, 0, 0)", "conduction_bottom_at": "Γ", "least_direct_gap_eV": 2.5, "least_direct_gap_at": "zone-boundary point k = (0.5, 0, 0)", "band_gap_with_spin_orbit_eV": 2.18, "least_direct_gap_with_spin_orbit_eV": 2.44}, "structure": {"cell": {"a": 7.649, "b": 4.393, "c": 8.235, "beta": 107.54}, "sites": [["Rb", "1a", 0, 0, 0], ["Rb", "1e", 0.5, 0.5, 0], ["Pb", "1f", 0, 0.5, 0.5], ["Th", "1g", 0.5, 0, 0.5], ["Se", "2m", 0.2542, 0, 0.7057], ["Se", "2n", 0.2792, 0.5, 0.2973]], "relaxed_in": "r²SCAN+rVV10", "starting_structure": "a calculated one from the Alexandria database"}, "ground_state": {"method": "r²SCAN+rVV10", "program": "dft", "energy_above_hull_meV_per_atom": 0, "band_gap_eV": 1.94, "band_gap_with_spin_orbit_eV": 1.89, "magnetic_order": "none"}, "run_times": {"this_property": ["HSE06 single point with band energies, 2 runs (8 atoms): 10 s (18 k-points, bands at 1 k-point) and 33 s (48 k-points, bands at 6 k-points) on 16 vCPUs (Intel Xeon).", "HSE06+SOC single point with band energies (8 atoms, 18 k-points, bands at 1 k-point): 47 s on 16 vCPUs (AMD EPYC).", "Together these used 24 vCPU-minutes."]}}